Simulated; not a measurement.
{"formula": "Ru2TiGe", "space_group": "Fm-3m", "property": "a calculation that gave no result", "of": "the cohesive energy", "method": {"name": "diffusion Monte Carlo on cohesion, starting from the crystal as relaxed in r²SCAN", "program": "Quantum ESPRESSO 7.5", "in_general": "Fixed-node diffusion Monte Carlo on LDA's orbitals with ccECP pseudopotentials, extrapolated from two supercells and two time steps, without vibrations or spin–orbit coupling. In our tests this set-up missed twelve simple crystals' measurements without zero-point energy (Goldzak et al., 2022) by 0.05 eV per atom on average and 0.12 at most. r²SCAN's average was 0.06. This set-up missed some compounds of Ti or later groups' metals by up to 0.8. Quantum ESPRESSO gives the crystal's orbitals and size corrections, and QMCPACK its energy. The free atoms are QMCPACK's on PySCF's orbitals, or PySCF's alone for H, Li, Be, Na and Mg. Our own scripts extrapolate the energies."}, "notes": ["Its times may leave out other runs that it had begun."], "structure": {"cell": {"a": 6.039}, "sites": [["Ru", "8c", 0.25, 0.25, 0.25], ["Ti", "4a", 0, 0, 0], ["Ge", "4b", 0.5, 0.5, 0.5]], "relaxed_in": "r²SCAN", "starting_structure": "a calculated one from the Materials Cloud three-dimensional crystals database, as copied in the data set Massive Atomic Diversity"}, "notes_on_the_results": {"notes": ["The calculation failed on Ru₂TiGe in Fm-3m. It has almost no gap in LDA, whose orbitals this tool takes, and the tool is set up only for a clear one."]}, "run_times": {"this_calculation": ["Quantum ESPRESSO, LDA ground states without and with the KZK finite-size correction (4 atoms, 6×6×6 k-mesh, 500 Ry cutoff): 2.6 min on 16 vCPUs (AMD EPYC)."]}}